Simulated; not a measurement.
{"formula": "Ca(OH)2", "space_group": "C2/c", "property": "relaxed structure and formation energy", "method": {"name": "r²SCAN", "program": "dft", "known_error": "On oxides and halides in our tests, it missed measured formation enthalpies by 0.07 eV per atom and volumes by 1% on average. Its competing phases and elements may have used any of our builds. Put on one zero, their energies agreed within 0.13 meV per atom in nine of ten, but about one magnetic run in fifty ended in another state."}, "notes": ["A learned potential took the relaxation's first steps, and DFT finished it. No distortion of lower symmetry was looked for, except any that an order of spins or orbitals brings, so the crystal may be unstable against one.", "The hull is built from a list of measured and predicted phases of these elements, in the same method. Most of those were relaxed by a learned potential and then loosely by DFT, which in a few left the potential's cell as it was.", "The formation energy leaves out zero-point energy, which matters with so much hydrogen.", "A label such as O1 counts that element's sites, in the structure's order.", "The formation energy is relative to fcc Ca, O₂ molecules and H₂ molecules.", "The gap in r²SCAN is typically 20 to 30% too narrow, by our tests."], "structure": {"cell": {"a": 9.551, "b": 7.06, "c": 6.177, "beta": 111.8}, "sites": [["Ca", "8f", 0.183, 0.1305, 0.2169], ["O", "8f", 0.0994, 0.171, 0.527], ["O", "8f", 0.1576, 0.4097, 0.9974], ["H", "8f", 0.0418, 0.2512, 0.5905], ["H", "8f", 0.0824, 0.4954, 0.4253]], "relaxed_in": "r²SCAN", "before_relaxation": {"source": "a calculated one from the Open Quantum Materials Database", "space_group": "C2/c", "cell": {"a": 9.499, "b": 6.896, "c": 6.043, "beta": 112.77}, "sites": [["Ca", "8f", 0.1795, 0.1333, 0.2157], ["O", "8f", 0.0964, 0.175, 0.5297], ["O", "8f", 0.1553, 0.4121, 0.9841], ["H", "8f", 0.0456, 0.2579, 0.6087], ["H", "8f", 0.0815, 0.4833, 0.4236]]}}, "values": {"formation_energy_eV_per_atom": -1.997, "energy_above_hull_meV_per_atom": 20, "cohesive_energy_eV_per_atom": 4.48, "band_gap_eV": 5.14, "gap_is_direct": true, "least_direct_gap_eV": 5.14, "density_g_per_cm3": 2.55, "volume_Å3_per_atom": 9.67, "magnetic_order": "none", "dimensions_of_bonding": 3, "is_polar": false, "nearest_neighbours_Å": {"O–H": 0.96, "Ca–O": 2.35}, "neighbours": {"Ca": "7 O at 2.35 to 2.57 Å", "O1": "1 H at 0.97 Å and 4 Ca at 2.35 to 2.57 Å", "O2": "1 H at 0.96 Å and 3 Ca (1 at 2.35, 1 at 2.38 and 1 at 2.42 Å)", "H1": "1 O at 0.97 Å, facing 1 O at 2.10 Å (O–H···O 144°)", "H2": "1 O at 0.96 Å, facing 1 O at 2.36 Å (O–H···O 126°)"}, "shortest_distances_of_other_pairs_Å": {"Ca–Ca": 3.6}, "lowest_mixture_of_other_formulas": [{"formula": "Ca3O(OH)4", "space_group": "P-3m1", "share_of_atoms": 0.6, "formation_energy_eV_per_atom": -2.199, "structure_is_by_analogy": true}, {"formula": "Ca(OH)2·H2O", "space_group": "Pmc2_1", "share_of_atoms": 0.4, "formation_energy_eV_per_atom": -1.637, "structure_is_by_analogy": true}], "energy_above_that_mixture_meV_per_atom": -23}, "measured": ["Measured on Ca(OH)2 (P-3m1): cohesive energy 2097.9 kJ/mol (298 K, enthalpy of atomisation at 298.15 K).", "Measured on Ca(OH)2 (P-3m1): cohesive energy 2097.9 kJ/mol (298 K, standard enthalpy of atomisation).", "Measured on Ca(OH)2 (phase not stated): density 2.24 g/cm³ (hexagonal).", "Measured on Ca(OH)2 (portlandite, P-3m1): density 2.24 g/cm³.", "Measured on Ca(OH)2 (portlandite, P-3m1): density 2.3 g/cm³.", "Measured on Ca(OH)2 (P-3m1): formation enthalpy -986.09 kJ/mol (single crystal, 298.15 K, solution calorimetry).", "Measured on Ca(OH)2 (portlandite, P-3m1): formation enthalpy -986.09 kJ/mol (298 K).", "Measured on Ca(OH)2 (portlandite, P-3m1): formation enthalpy -235.8 kcal/mol (298 K).", "Measured on CaH2O2 (P-3m1): volume 10.96 Å³/atom (diffraction).", "Measured on CaH2O2 (P-3m1): volume 10.96 Å³/atom (298 K, diffraction)."], "notes_on_the_results": {"notes": ["Through its 7 O, Ca shares edges with 8 Ca, and corners with 2 Ca.", "The crystal lies 20 meV per atom above another structure of this formula, a measured one (COD 1001769) in space group P-3m1. That structure has a formation energy of −2.018 eV per atom and 10.8 Å³ per atom, and is listed with 5 atoms in its primitive cell. On its own mesh of k-points, that structure's gap is 4.9 eV in r²SCAN.", "No moments survive from a start with parallel spins.", "The band gap is direct, at Γ."]}, "run_times": {"relaxation_and_ground_state": ["r²SCAN single point (20 atoms, 48 k-points, spin-polarised): 6 s on 4 vCPUs (AMD EPYC).", "r²SCAN single point (20 atoms, 192 k-points): 7 s on 16 vCPUs (AMD EPYC).", "r²SCAN relaxation (20 atoms, 48 k-points, 8 steps): 10 s on 16 vCPUs (AMD EPYC).", "r²SCAN single point with band energies (20 atoms, 48 k-points, bands at 116 k-points): 10 s on 16 vCPUs (AMD EPYC).", "r²SCAN single point with band energies (20 atoms, 48 k-points, bands at 5 k-points): 5 s on 4 vCPUs (AMD EPYC).", "Together these used 7.9 vCPU-minutes."]}}